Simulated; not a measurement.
{"formula": "Rb2KNpF8", "space_group": "I-4m2", "property": "effective masses", "method": {"name": "r²SCAN without spin–orbit coupling or phonons, as the bare bands' conductivity masses, averaged over each edge's carriers at 300 K", "program": "The DFT code and BoltzTraP2 26.3.1"}, "notes": ["A carrier's mass is the harmonic mean over directions.", "The distance to the next band is the least at one k-point, among the states within 0.1 eV of the edge.", "The masses are averaged over magnetic domains.", "A density-of-states mass is that of one band with both spins which would hold as many carriers.", "The moments are held in their order, which a real crystal may have lost at 300 K. Another order, even of nearly the same energy, can halve or double a heavy mass.", "Values are capped at 50 mₑ. A heavier mass is only rough, and the interpolation's noise can make it far too light.", "In reality an actinide's 5f bands are much changed by spin–orbit coupling and by correlation, which are left out, so the figures for any edge that is made of them are only a rough guide.", "Coordinates of k are in the reciprocal axes of the conventional cell.", "The remaining notes are on the crystal's structure and ground state.", "A partly filled 5f shell has several states in r²SCAN, and a calculation can end in one that is up to 0.1 eV per atom above the lowest, with another gap and another ranking of the magnetic orders.", "The ground state's moments on neptunium are the spins alone, without the orbital moments that spin–orbit coupling brings. The real moments on neptunium, and their order, may be quite different, or they may vanish.", "r²SCAN puts the filled 5f levels of neptunium too high and the empty ones too low, so the real gap may be much wider than r²SCAN's, as it was by 1.5 to 2 eV in our tests of three dioxides.", "r²SCAN can choose the wrong magnetic order, or give one to a crystal that really has none."], "caution": "Some of these results are doubtful; see the notes after them.", "structure": {"cell": {"a": 6.121, "c": 11.806}, "sites": [["Rb", "2a", 0, 0, 0], ["Rb", "2c", 0, 0.5, 0.25], ["K", "2b", 0, 0, 0.5], ["Np", "2d", 0, 0.5, 0.75], ["F", "16j", 0.2039, 0.2914, 0.6424]], "relaxed_in": "r²SCAN", "starting_structure": "a calculated one from the Alexandria database"}, "values": {"electron_mass_mₑ": "over 50", "electron_masses_by_direction_mₑ": {"in the ab plane": "over 50", "along c": "over 50"}, "electron_density_of_states_mass_mₑ": 21, "effective_density_of_conduction_states_at_300_K_per_cm3": 2.4e+21, "conduction_bottom_at": "zone-boundary point k = (0.5, 0, 0.5)", "distance_to_the_next_conduction_band_of_its_spin_eV": 0.34, "distance_to_the_conduction_bottom_of_the_other_spin_eV": 1.31, "hole_mass_mₑ": "over 50", "hole_masses_by_direction_mₑ": {"in the ab plane": "over 50", "along c": "over 50"}, "hole_density_of_states_mass_mₑ": 32, "effective_density_of_valence_states_at_300_K_per_cm3": 4.5e+21, "valence_top_at": "Γ", "distance_to_the_next_valence_band_of_its_spin_eV": 0.0, "distance_to_the_valence_top_of_the_other_spin_eV": 1.67}, "ground_state": {"method": "r²SCAN", "program": "dft", "energy_above_hull_meV_per_atom": 3, "magnetic_order": "ferromagnetic", "kind_of_order_is_decided_in_this_method": false}, "notes_on_the_results": {"notes": ["Electrons, whose edge lies at the zone-boundary point k = (0.5, 0, 0.5): 170 mₑ in the ab plane and 920 along c, with a harmonic mean of 230. Their density-of-states mass, that of one band with both spins which would hold as many carriers as all their valleys do, is 20.9 mₑ. At the edge's own wavevector, the next band of its spin lies 0.40 eV higher. Among the states within 0.1 eV of the edge, that vertical distance falls to about 0.34 eV. The other spin's edge lies about 1.31 eV higher.", "Holes, whose edge lies at Γ: 200 mₑ in the ab plane and 260 along c, with a harmonic mean of 220. Their density-of-states mass, that of one band with both spins which would hold as many carriers as all their valleys do, is 31.8 mₑ. At the edge's own wavevector, the next band of its spin lies 0.06 eV lower. Among the states within 0.1 eV of the edge, that vertical distance falls to zero. The other spin's edge lies about 1.67 eV lower.", "HSE06 puts the conduction bottom at Γ, so the electrons' masses may differ from these.", "The gap of these bands, 0.91 eV, is well under HSE06's, 3.38, so their edges may be other states than the real ones, or have other shapes.", "A check of the slopes at some points suggests that the interpolation makes the holes about 12% too heavy.", "The remaining notes are on the crystal's structure and ground state.", "The magnetic order is undecided, since the lowest states are too close to rank with confidence."], "on_the_method": {"known_error": "We have no test on magnets or on bands as narrow as its electrons' and holes', whose masses depend strongly on the functional, and whose real carriers often hop as small polarons."}}, "run_times": {"this_property": ["r²SCAN single point with band energies, 5 runs (12 atoms, 200 k-points, spin-polarised): from 29 s (bands at 48 k-points) to 1.8 min (bands at 320 k-points) on 16 vCPUs (Intel Xeon), summing to 5.3 min.", "BoltzTraP2, band interpolation and Boltzmann transport (12 atoms, 5 bands, 48 irreducible k-points): 4 s on 4 vCPUs (AMD EPYC).", "Together these used 86 vCPU-minutes."]}}